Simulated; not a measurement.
{"formula": "ScCrNi4", "space_group": "F-43m", "property": "orbital make-up of the electronic states", "method": {"name": "r²SCAN, with Löwdin's projections of the states", "program": "our DFT code", "known_error": "In our tests on 61 crystals, our DFT code and VASP agreed within 0.05 eV on a centre and 1 point on a share nine times in ten, but another choice of orbitals often changes a share by 10 to 60% of itself, and typically moves a centre by 0.1 eV, or by 0.3 for an early metal's d and 0.7 for a metal's p."}, "notes": ["Our DFT code projects the states on free atoms' orbitals, made orthogonal by Löwdin's method, and our own script averages over energy, so counts and shares are approximate.", "A shell's centre is the mean energy of the middle 80% of its filled states, over all its element's atoms, and its marks are the means around their 10% and 90% points. Its count includes its share of the bonds, so a formally empty shell has one too.", "Energies are from the Fermi level, and states are counted down to −12 eV, or −17 for Sc 3d and Cr 3d. A shell may have gaps between its marks, so its centre is a mean and needn't be a level. Weight in a distant band can pull a mark far out, and the centre too.", "Densities of states are of both spins, and are converged to about 5%, except beside narrow peaks and in dips. Those at the Fermi level are averaged over about 0.1 eV, so beside a steep edge they take in its tail.", "The rest of the states lies in shells that aren't named, such as most elements' outer s, or in no orbital, as between the atoms. Most metals' empty p shells aren't projected on, so their neighbours' counts and shares take in part of that weight.", "The d shell of Sc is wide enough to take in part of the neighbours' states, so its weight in the filled states and at the Fermi level can be too high.", "The remaining notes are on the crystal's structure and ground state.", "r²SCAN puts the magnetic metals Cr, Fe and Co too low in energy beside many of their compounds, so one that has been made can seem unstable, most of all where that element is among its competing phases.", "r²SCAN can give a metal moments that are too large, or that the real one lacks, and can choose the wrong order."], "caution": "The crystal's structure or ground state is in some doubt; see the notes after the results.", "structure": {"cell": {"a": 6.738}, "sites": [["Sc", "4a", 0, 0, 0], ["Cr", "4c", 0.25, 0.25, 0.25], ["Ni", "16e", 0.6245, 0.6245, 0.6245]], "relaxed_in": "r²SCAN", "starting_structure": "a calculated one from the Alexandria database"}, "values": {"filled_shells": {"Sc 3d": {"electrons_per_atom": 2.0, "centre_eV": -2.37, "lower_mark_eV": -4.5, "upper_mark_eV": -0.5}, "Cr 3d": {"electrons_per_atom": 5.0, "centre_eV": -1.69, "lower_mark_eV": -3.7, "upper_mark_eV": -0.5}, "Ni 3d": {"electrons_per_atom": 8.8, "centre_eV": -2.09, "lower_mark_eV": -3.7, "upper_mark_eV": -0.6}}, "states_at_the_fermi_level_per_eV_per_atom": 0.78, "mean_states_per_eV_per_atom_in_ranges_from_the_fermi_level": {"−1.5 to 0 eV": 1.74, "−0.3 to 0 eV": 0.63, "0 to 0.3 eV": 0.82, "0 to 1.5 eV": 0.59}, "shares_at_the_fermi_level_percent": {"Ni 3d": 62, "Cr 3d": 13, "Sc 3d": 9, "the rest": 15}, "states_at_the_fermi_level_per_eV_per_atom_of_its_element": {"Sc 3d": 0.42, "Cr 3d": 0.62, "Ni 3d": 0.73}}, "ground_state": {"method": "r²SCAN", "program": "our DFT code", "energy_above_hull_meV_per_atom": 21, "magnetic_order": "ferromagnetic", "kind_of_order_is_decided_in_this_method": false}, "notes_on_the_results": {"notes": ["Within 1.5 eV of the Fermi level the density of states, per eV and atom and averaged over about 0.1 eV, is highest (2.89) at −0.75 eV. It stays above half of that from −1.08 to −0.33 eV. Within 1.5 eV of the Fermi level it is lowest (0.35) at +1.15 eV.", "The remaining notes are on the crystal's structure and ground state.", "The magnetic order is undecided, since the lowest states are too close to rank with confidence."]}, "run_times": {"this_property": ["Our DFT code, r²SCAN single point with density of states (6 atoms, 9×9×9 k-mesh, 17×17×17 k-mesh for the density of states, spin-polarised): 2.5 min on 4 vCPUs (Intel Xeon)."]}}